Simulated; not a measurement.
{"formula": "V10Ga6C", "space_group": "P-31m", "property": "relaxed structure and formation energy", "method": {"name": "r²SCAN", "program": "dft", "known_error": "On magnetic metals in our tests, it missed measured formation enthalpies by 0.08 eV per atom and volumes by 2% on average. Its competing phases and elements may have used one too. Put on one zero, their energies agreed within 0.13 meV per atom in nine of ten, but about one magnetic run in fifty ended in another state."}, "notes": ["A learned potential took the relaxation's first steps, and DFT finished it. No distortion of lower symmetry was looked for, except any that an order of spins or orbitals brings, so the crystal may be unstable against one.", "The hull is built from a list of measured and predicted phases of these elements, in the same method. Most of those were relaxed by a learned potential and then loosely by DFT, which in a few left the potential's cell as it was.", "In our tests the cohesive energies of 22 transition metals missed by 0.4 eV per atom on average, and a compound carries its elements' errors in proportion.", "The states at the Fermi level are averaged over about 0.1 eV.", "A label such as V1 counts that element's sites, in the structure's order.", "The formation energy is relative to bcc V, α-Ga and graphite.", "Our list of phases has no other structure of this formula, so none was compared.", "r²SCAN can give a metal moments that are too large, or that the real one lacks, and can choose the wrong order."], "values": {"formation_energy_eV_per_atom": -0.353, "energy_above_hull_meV_per_atom": 7, "cohesive_energy_eV_per_atom": 4.55, "band_gap_eV": 0.0, "states_at_fermi_level_per_eV_per_atom": 0.63, "unenhanced_sommerfeld_coefficient_mJ_per_K2_per_mol_of_atoms": 1.48, "density_g_per_cm3": 6.91, "volume_Å3_per_atom": 13.28, "magnetic_order": "ferrimagnetic", "kind_of_order_is_decided_in_this_method": true, "net_moment_μB_per_formula_unit": 0.45, "dimensions_of_bonding": 3, "is_polar": false, "nearest_neighbours_Å": {"V–C": 2.07, "V–V": 2.44, "V–Ga": 2.53}, "neighbours": {"V1": "8 V (2 at 2.44 and 6 at 3.15 Å) and 6 Ga at 2.55 Å", "V2": "8 V (2 at 2.44 and 6 at 3.14 Å) and 6 Ga at 2.53 Å", "V3": "1 C at 2.07 Å, 5 Ga at 2.56 to 2.76 Å and 10 V at 2.90 to 3.15 Å", "Ga": "9 V at 2.53 to 2.76 Å and 2 Ga at 2.80 and 2.85 Å", "C": "6 V at 2.07 Å [CV₆ octahedron]"}, "lowest_mixture_of_other_formulas": [{"formula": "VGa", "space_group": "P4/mmm", "share_of_atoms": 0.412, "formation_energy_eV_per_atom": -0.301, "structure_is_by_analogy": true}, {"formula": "V3Ga", "space_group": "Fm-3m", "share_of_atoms": 0.353, "formation_energy_eV_per_atom": -0.278, "structure_is_from": "our own calculations"}, {"formula": "V2GaC", "space_group": "P6_3/mmc", "share_of_atoms": 0.235, "formation_energy_eV_per_atom": -0.586, "structure_is_from": "the Materials Project"}], "energy_above_that_mixture_meV_per_atom": 7}, "structure": {"cell": {"a": 7.316, "c": 4.872}, "sites": [["V", "2c", "1/3", "2/3", 0], ["V", "2d", "1/3", "2/3", 0.5], ["V", "6k", 0.2285, 0, 0.2505], ["Ga", "6k", 0.4024, 0, 0.7475], ["C", "1a", 0, 0, 0]], "relaxed_in": "r²SCAN", "before_relaxation": {"source": "a calculated one from the Alexandria database", "space_group": "P-31m", "cell": {"a": 7.356, "c": 4.911}, "sites": [["V", "2c", "1/3", "2/3", 0], ["V", "2d", "1/3", "2/3", 0.5], ["V", "6k", 0.2291, 0, 0.2482], ["Ga", "6k", 0.4016, 0, 0.7467], ["C", "1a", 0, 0, 0]]}}, "notes_on_the_results": {"notes": ["The relaxed crystal is itself among the listed phases, one from Alexandria."]}, "run_times": {"relaxation_and_ground_state": ["The learned potential PET-OMat, first guess at the structure, which DFT may not use (17 atoms): 6 s on 4 vCPUs (Intel Xeon).", "r²SCAN single point, 2 runs (17 atoms, spin-polarised): 50 s (45 k-points) and 64 s (80 k-points) on 4 vCPUs (AMD EPYC).", "r²SCAN single point, 4 runs (spin-polarised, light settings): from 51 s to 3.4 min (both of those: 17 atoms, 175 k-points) on 16 vCPUs (AMD EPYC), summing to 7.5 min.", "r²SCAN relaxation, 3 runs (17 atoms, 200 k-points, 5 steps): from 11 s to 20 s (spin-polarised) on 16 vCPUs (AMD EPYC), summing to 43 s.", "r²SCAN single point, 2 runs (17 atoms, light settings): 11 s (175 k-points) and 11 s (200 k-points) on 4 vCPUs (AMD EPYC).", "r²SCAN single point, 6 runs: from 10 s (17 atoms, 175 k-points, spin-polarised, light settings) to 26 s (17 atoms, 490 k-points, spin-polarised) on 16 vCPUs (AMD EPYC), summing to 1.7 min.", "r²SCAN single point with band energies (17 atoms, 490 k-points, bands at 152 k-points, spin-polarised): 32 s on 16 vCPUs (AMD EPYC).", "Together these used 2.9 vCPU-hours."]}}